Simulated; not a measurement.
{"formula": "Sr2GaO3Cl", "space_group": "P4/nmm", "property": "band gap", "method": {"name": "HSE06, without phonons or spin–orbit coupling, but for the values that name the coupling", "program": "dft", "known_error": "In our tests on crystals other than halides to which it gave 4 to 6 eV, HSE06 missed 14 measured band gaps by 0.4 eV on average, nearly always too narrow, and 28 edges of absorption by as much, either way."}, "values": {"band_gap_eV": 4.15, "gap_type": "indirect", "valence_top_at": "A", "conduction_bottom_at": "Γ", "least_direct_gap_eV": 4.74, "least_direct_gap_at": "Γ", "band_gap_with_spin_orbit_eV": 4.15}, "structure": {"origin_choice": 2, "cell": {"a": 3.881, "c": 14.55}, "sites": [["Sr", "2c", 0.25, 0.25, 0.0938], ["Sr", "2c", 0.25, 0.25, 0.3413], ["Ga", "2c", 0.25, 0.25, 0.7968], ["O", "2c", 0.25, 0.25, 0.9254], ["O", "4f", 0.75, 0.25, 0.2283], ["Cl", "2c", 0.25, 0.25, 0.5775]], "relaxed_in": "r²SCAN", "starting_structure": "a calculated one, made by putting other elements into a structure from the Materials Project or the Crystallography Open Database and relaxing it with the learned potential PET-OMat"}, "ground_state": {"method": "r²SCAN", "program": "dft", "energy_above_hull_meV_per_atom": 0, "band_gap_eV": 3.09, "magnetic_order": "none"}, "notes_on_the_results": {"notes": ["Spin–orbit coupling doesn't change the gap in r²SCAN on this structure, and so is taken not to change HSE06's."]}, "run_times": {"this_property": ["HSE06 single point with band energies (14 atoms, 36 k-points, bands at 2 k-points): 14 s on 16 vCPUs (AMD EPYC).", "r²SCAN+SOC single point with band energies (14 atoms, 50 k-points, with a search for the band edges over many further k-points): 12 s on 16 vCPUs (AMD EPYC).", "Together these used 6.9 vCPU-minutes.", "Of these, the runs added for a study of the band edges with spin–orbit coupling (methods run: r²SCAN+SOC) used 3.2 vCPU-minutes.", "A calculation may also rest on runs that weren't added for it."]}}